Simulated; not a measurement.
{"material": "amorphous SiO₂/largely crystalline HfO₂ with an oxide layer of 50% Dy and 50% Po", "family": "dipole layers between amorphous silica and largely crystalline hafnia", "design": {"dopant": "Dy", "codopant": "Po", "share": 50}, "added_cations_1e14_per_cm2": {"Dy": 3.63, "Po": 3.63}, "method": "Learned potentials made this structure. NEP89 quenched the two films, and PET-MAD relaxed them, and then, with every mass set to 25 u, melted the middle of the stack at 5000 K, held it at 3200 K for 4.5 ps, cooled it to 1400 K in 9 ps and then to 100 K, and relaxed it. r²SCAN in our DFT code at 500 eV (PAW, Γ point, dipole correction) then relaxed it for up to 12 steps, towards 0.12 eV/Å. Atoms tagged 0 stayed where the potentials put them, and those tagged 2 moved as one body. The undoped stacks' and crystalline oxides' values were calculated beforehand in our DFT code, with the same PAW files. A threshold shift is the vacuum step of a blank, which is the same stack with a layer of HfO₂, less this stack's. The learned potential is poor for open 4f shells, so it melted Y in place of Dy, and only the DFT relaxation tells the two apart. There Dy is trivalent, with its 4f electrons held in the core, so their levels are left out of the gap.", "check_against_measurements": "This method missed its check: for six elements, differences between mean shifts were 0.32 V off, where 0.25 was allowed and predicting no change gives 0.44. That supports a large change's direction, and not its size. The other quantities are unchecked. Measured with Dy alone, in other stacks: about −0.25 V from a 1 nm cap, of which an unknown share reached the interface (Van Elshocht et al., Journal of Vacuum Science and Technology B 27, 209, 2009). No measured shift was compared for Po.", "limits": "There is no silicon channel, gate metal or fixed charge, and the layer was put at the interface by hand. The potentials have no explicit long-range electrostatics. PET-MAD's energies favour large dipoles more than r²SCAN's do, so it probably exaggerates differences between layers. The slab's free faces can set its gap. The melt's height is fixed by an assumed volume for each oxide, which the added thickness mostly repeats.", "note": "This is one small glass. Its step scatters from glass to glass by 0.6 to 1.2 V, depending on the layer, so only the mean of many is a prediction. A state's shares are as our DFT code divides it among the atoms, and another division would give other shares.", "caution": "Some of these results are doubtful; see the notes after them.", "zero_of_the_shifts": "The blank only adds HfO₂ to HfO₂, which should shift nothing, yet its vacuum step lies 0.26 ± 0.05 V from that of the stack with no layer, for an unknown cause. So the zero of these shifts is unsure by about that much, and those from the blank were mostly more negative than the measured ones.", "threshold_shift_of_all_cells_V": {"mean": -0.681, "standard_error": 0.073, "cells": 126, "mean_from_the_stack_with_no_layer": -0.402}, "left_out_of_the_mean_because": "the gap was under 0.2 eV", "r2SCAN": {"vacuum_step_hafnia_less_silica_eV": -2.903, "slab_gap_eV": 0.039, "highest_filled_state_shares": {"Si": 0.06, "O": 0.94, "Hf": 0.0, "Po": 0.0, "Dy": 0.0}, "lowest_empty_state_shares": {"Si": 0.02, "O": 0.46, "Hf": 0.01, "Po": 0.5, "Dy": 0.01}, "threshold_shift_V": 2.282, "largest_force_left_eV_per_angstrom": 0.065, "dopants": {"Dy": {"effective_coordination_number": 5.55, "oxygen_bond_angstrom": 2.258, "share_of_its_oxygens_on_Si": 0.25, "share_of_its_oxygens_on_Hf": 0.6}, "Po": {"effective_coordination_number": 3.62, "oxygen_bond_angstrom": 2.081, "share_of_its_oxygens_on_Si": 0.38, "share_of_its_oxygens_on_Hf": 0.31}}, "Si_O_Si_bridges": 42, "oxygens_on_one_Si": 12, "O_O_bonds": 0}, "structure_from_the_learned_potentials": {"cell_angstrom": [10.5, 10.5, 30.0], "elements": "Si O O Si Si O O O O Si O O O Si O Si O Si O O O O Si O Si Si Si Si O O Si O O O Si Si Si Si O O O O Si O O O Si O O O O O O O O Si O O O O O O O O O Si O Si O Si O Si O O O Hf O O Hf O Hf Hf Hf O O Hf Hf O Hf O O O Hf O Hf O O O O O Hf Hf O O Hf O Hf O O O O O O Hf Hf O O Hf O O O O O Hf O Hf O O O Hf O Hf O O O Hf Hf O O Hf O O O O O O Po Po O O O Dy Dy Po O Po O O O O Dy O Dy O O O", "tags": "0111101011101010110111000111001100110100100001010011111111011110001000012122112121212112222112111121222122111121111221221211222222122112121121211111111111111111111111", "positions_angstrom": [[6.169, 8.598, 8.727], [10.185, 9.173, 7.857], [9.335, 2.964, 10.114], [9.75, 9.977, 11.161], [7.896, 0.507, 13.233], [3.147, 6.063, 6.968], [2.109, 8.153, 11.426], [7.966, 6.501, 6.224], [5.399, 8.065, 10.037], [10.46, 5.33, 12.803], [8.3, 0.04, 14.749], [3.481, 0.656, 8.388], [4.682, 3.675, 11.404], [1.668, 5.991, 7.658], [6.296, 0.632, 13.356], [1.436, 3.488, 6.359], [2.569, 7.88, 14.119], [1.845, 0.788, 12.652], [7.749, 8.847, 8.918], [10.392, 2.602, 16.036], [4.906, 1.264, 10.41], [1.178, 5.814, 11.835], [9.06, 3.06, 6.704], [9.16, 4.525, 7.349], [2.323, 1.757, 8.575], [8.767, 3.1, 11.636], [5.911, 4.455, 12.102], [2.095, 6.66, 10.745], [2.502, 4.258, 5.346], [5.231, 5.897, 5.568], [9.302, 8.363, 8.886], [8.638, 1.765, 12.547], [0.892, 1.212, 9.097], [1.892, 6.64, 9.138], [4.95, 7.064, 11.192], [9.903, 4.093, 15.526], [6.396, 6.218, 6.712], [3.375, 8.459, 15.487], [6.425, 4.864, 7.649], [9.197, 1.808, 7.738], [9.243, 6.387, 12.857], [5.918, 7.503, 7.567], [6.14, 3.351, 7.072], [2.119, 2.193, 7.023], [5.834, 2.175, 8.142], [2.962, 2.882, 9.569], [3.899, 4.96, 5.995], [2.941, 10.13, 12.94], [10.445, 3.09, 5.764], [4.702, 3.563, 6.323], [4.561, 8.037, 12.45], [2.691, 1.935, 11.906], [5.542, 4.49, 13.661], [9.998, 3.931, 12.249], [6.085, 6.0, 11.576], [3.846, 2.43, 10.865], [7.326, 3.801, 11.674], [9.181, 0.496, 10.064], [7.493, 2.953, 6.19], [8.684, 3.959, 14.535], [9.904, 8.533, 10.453], [0.578, 0.116, 11.892], [0.262, 6.44, 18.636], [9.209, 6.753, 8.556], [0.376, 6.528, 6.737], [5.028, 0.92, 8.806], [3.63, 6.164, 10.9], [9.854, 1.72, 9.22], [5.696, 10.062, 8.306], [9.309, 6.097, 7.107], [1.32, 4.409, 7.719], [3.049, 8.561, 12.678], [7.519, 10.191, 22.837], [3.894, 1.663, 15.195], [2.265, 2.456, 24.602], [5.77, 3.827, 23.127], [6.76, 2.214, 15.881], [0.53, 4.931, 14.408], [4.021, 6.41, 24.23], [2.298, 8.859, 21.044], [2.269, 3.826, 23.129], [5.626, 10.181, 19.036], [9.268, 9.077, 23.13], [6.208, 0.018, 17.162], [5.772, 5.265, 24.653], [7.474, 2.443, 20.475], [9.35, 10.02, 19.218], [7.518, 7.665, 22.645], [0.521, 6.412, 24.23], [0.516, 7.664, 22.645], [9.269, 7.707, 24.603], [5.716, 8.853, 20.973], [2.279, 10.233, 19.537], [5.771, 0.015, 24.652], [0.51, 7.4, 20.495], [9.938, 7.834, 15.082], [9.315, 8.852, 20.965], [9.185, 6.273, 20.57], [2.266, 7.705, 24.605], [0.695, 8.874, 19.069], [2.268, 9.076, 23.131], [7.521, 6.412, 24.229], [4.014, 7.664, 22.646], [8.56, 9.768, 12.314], [0.519, 1.163, 24.227], [0.519, 10.19, 22.839], [0.693, 2.498, 20.538], [4.342, 6.423, 18.717], [0.472, 0.882, 19.321], [4.078, 3.745, 19.008], [0.515, 2.414, 22.643], [3.784, 0.97, 18.85], [1.293, 1.413, 14.066], [5.58, 0.666, 15.26], [7.458, 7.549, 20.514], [9.269, 0.015, 24.653], [4.012, 2.414, 22.644], [5.725, 4.917, 19.287], [0.521, 4.941, 22.84], [2.27, 0.014, 24.654], [2.313, 3.629, 20.961], [5.766, 2.457, 24.598], [2.275, 6.397, 20.409], [4.048, 7.521, 20.497], [2.272, 5.264, 24.654], [4.02, 1.163, 24.228], [9.266, 2.457, 24.599], [4.019, 4.94, 22.839], [5.767, 7.706, 24.601], [9.269, 3.828, 23.127], [7.448, 9.081, 19.154], [7.52, 1.163, 24.226], [4.018, 10.19, 22.84], [9.301, 3.32, 20.975], [0.455, 3.802, 18.989], [5.768, 9.078, 23.128], [4.007, 2.317, 20.45], [7.515, 2.416, 22.642], [5.764, 3.603, 20.978], [9.303, 4.994, 18.896], [9.27, 5.265, 24.653], [8.297, 1.225, 19.079], [7.52, 4.942, 22.837], [1.765, 6.174, 16.577], [9.492, 9.789, 17.28], [5.753, 5.135, 17.094], [2.705, 5.379, 15.036], [8.329, 7.826, 14.018], [2.457, 3.718, 16.291], [5.784, 6.308, 20.786], [5.841, 1.161, 20.381], [8.508, 1.163, 16.607], [6.775, 4.288, 15.333], [5.939, 7.155, 17.09], [3.966, 8.981, 19.047], [2.018, 1.686, 15.952], [2.269, 9.114, 16.45], [7.505, 3.847, 19.03], [7.344, 6.419, 18.698], [4.095, 6.986, 15.876], [0.419, 8.01, 16.963], [9.409, 4.91, 16.84], [2.294, 5.081, 18.623], [7.202, 6.681, 15.433], [2.35, 1.129, 20.944], [4.652, 9.355, 15.204]]}, "structure_after_r2SCAN": {"cell_angstrom": [10.5, 10.5, 30.0], "elements": "Si O O Si Si O O O O Si O O O Si O Si O Si O O O O Si O Si Si Si Si O O Si O O O Si Si Si Si O O O O Si O O O Si O O O O O O O O Si O O O O O O O O O Si O Si O Si O Si O O O Hf O O Hf O Hf Hf Hf O O Hf Hf O Hf O O O Hf O Hf O O O O O Hf Hf O O Hf O Hf O O O O O O Hf Hf O O Hf O O O O O Hf O Hf O O O Hf O Hf O O O Hf Hf O O Hf O O O O O O Po Po O O O Dy Dy Po O Po O O O O Dy O Dy O O O", "tags": "0111101011101010110111000111001100110100100001010011111111011110001000012122112121212112222112111121222122111121111221221211222222122112121121211111111111111111111111", "positions_angstrom": [[6.169, 8.598, 8.727], [10.169, 9.208, 7.805], [9.342, 2.973, 10.128], [9.954, 9.952, 11.091], [8.176, 0.502, 13.2], [3.147, 6.063, 6.968], [2.294, 8.032, 11.499], [7.966, 6.501, 6.224], [5.438, 8.114, 10.063], [10.789, 5.279, 12.789], [8.482, 0.022, 14.743], [3.481, 0.656, 8.388], [4.847, 3.63, 11.351], [1.668, 5.991, 7.658], [6.582, 0.676, 13.263], [1.436, 3.488, 6.359], [2.967, 7.952, 14.208], [2.072, 0.699, 12.618], [7.749, 8.847, 8.918], [10.788, 2.68, 16.004], [4.929, 1.227, 10.412], [1.502, 5.657, 11.792], [9.06, 3.06, 6.704], [9.16, 4.525, 7.349], [2.323, 1.757, 8.575], [8.945, 3.104, 11.696], [6.026, 4.441, 12.077], [2.278, 6.597, 10.695], [2.502, 4.258, 5.346], [5.231, 5.897, 5.568], [9.322, 8.386, 8.812], [8.964, 1.778, 12.628], [0.892, 1.212, 9.097], [1.892, 6.64, 9.138], [5.116, 6.98, 11.116], [10.366, 4.196, 15.53], [6.396, 6.218, 6.712], [3.98, 8.412, 15.48], [6.425, 4.864, 7.649], [9.197, 1.808, 7.738], [9.665, 6.43, 12.847], [5.918, 7.503, 7.567], [6.14, 3.351, 7.072], [2.119, 2.193, 7.023], [5.834, 2.175, 8.142], [2.983, 2.864, 9.597], [3.899, 4.96, 5.995], [3.241, 10.084, 12.782], [10.445, 3.09, 5.764], [4.702, 3.563, 6.323], [4.764, 7.838, 12.463], [2.833, 1.976, 11.992], [5.577, 4.611, 13.624], [10.202, 3.928, 12.242], [6.276, 5.917, 11.424], [3.919, 2.425, 10.858], [7.488, 3.75, 11.958], [9.239, 0.512, 10.125], [7.493, 2.953, 6.19], [9.066, 4.119, 14.643], [9.998, 8.519, 10.386], [0.816, 0.057, 11.816], [1.027, 6.556, 18.612], [9.209, 6.753, 8.556], [0.376, 6.528, 6.737], [5.028, 0.92, 8.806], [3.818, 6.104, 10.726], [9.854, 1.72, 9.22], [5.696, 10.062, 8.306], [9.309, 6.097, 7.107], [1.32, 4.409, 7.719], [3.302, 8.494, 12.673], [8.312, 10.341, 22.75], [4.259, 1.419, 15.194], [3.058, 2.605, 24.516], [6.562, 3.977, 23.041], [7.142, 2.29, 15.758], [0.94, 4.92, 14.341], [4.814, 6.56, 24.144], [3.066, 9.012, 20.949], [3.062, 3.975, 23.043], [6.39, 10.304, 19.016], [10.061, 9.227, 23.043], [6.893, 0.098, 17.115], [6.564, 5.415, 24.567], [8.247, 2.586, 20.398], [10.123, 10.177, 19.084], [8.31, 7.815, 22.559], [1.314, 6.562, 24.144], [1.309, 7.814, 22.559], [10.061, 7.856, 24.517], [6.495, 9.005, 20.884], [3.043, 10.351, 19.43], [6.563, 0.165, 24.566], [1.256, 7.565, 20.416], [10.407, 7.954, 15.057], [10.102, 9.015, 20.872], [9.918, 6.421, 20.488], [3.059, 7.855, 24.519], [1.438, 9.0, 18.951], [3.061, 9.226, 23.045], [8.313, 6.562, 24.143], [4.806, 7.814, 22.56], [8.852, 9.759, 12.339], [1.312, 1.312, 24.141], [1.312, 10.34, 22.753], [1.487, 2.63, 20.459], [5.057, 6.536, 18.651], [1.237, 1.016, 19.249], [4.833, 3.867, 18.936], [1.308, 2.564, 22.557], [4.575, 1.074, 18.792], [1.562, 1.157, 14.114], [6.063, 0.646, 15.224], [8.22, 7.688, 20.413], [10.062, 0.165, 24.567], [4.805, 2.564, 22.558], [6.486, 5.045, 19.216], [1.313, 5.091, 22.754], [3.062, 0.164, 24.567], [3.09, 3.776, 20.879], [6.559, 2.607, 24.512], [3.03, 6.551, 20.347], [4.804, 7.646, 20.429], [3.064, 5.414, 24.568], [4.812, 1.313, 24.142], [10.059, 2.607, 24.513], [4.812, 5.09, 22.753], [6.559, 7.856, 24.515], [10.062, 3.978, 23.041], [8.232, 9.215, 19.062], [8.312, 1.313, 24.14], [4.811, 10.34, 22.753], [10.087, 3.476, 20.866], [1.248, 3.91, 18.895], [6.561, 9.228, 23.042], [4.784, 2.444, 20.365], [8.307, 2.566, 22.556], [6.548, 3.749, 20.896], [10.092, 5.081, 18.861], [10.063, 5.415, 24.567], [9.016, 1.359, 18.977], [8.313, 5.092, 22.751], [2.373, 6.164, 16.501], [10.235, 9.983, 17.153], [6.431, 5.169, 17.051], [3.198, 5.384, 14.891], [8.814, 7.871, 13.988], [2.985, 3.666, 16.023], [6.537, 6.449, 20.72], [6.618, 1.313, 20.328], [8.94, 1.236, 16.528], [7.063, 4.324, 15.144], [6.536, 7.184, 16.992], [4.755, 9.084, 18.971], [2.403, 1.671, 15.884], [2.964, 9.095, 16.526], [8.27, 3.99, 18.958], [8.0, 6.59, 18.592], [4.686, 6.911, 15.778], [1.065, 8.039, 16.868], [10.143, 5.116, 16.837], [3.048, 5.237, 18.572], [7.696, 6.68, 15.307], [3.126, 1.265, 20.838], [5.31, 9.245, 15.209]]}, "notes_on_the_results": {"known_limit": "Where our DFT code holds a lanthanide's 4f shell in the core, it uses pslibrary's PAW files with an added f projector. That projector was set by agreement with VASP, so a repeat in VASP isn't wholly independent. "}, "run_times": ["melt and quench of 2 cells with the learned potential PET-MAD, 64 runs (166 atoms): 2,064 to 7,037 s each on 4 vCPUs (AMD EPYC, Intel Xeon).", "r²SCAN relaxation in our DFT code, 128 runs (166 atoms): 518 to 2,985 s each on 16 vCPUs (AMD EPYC, Intel Xeon).", "HSE06 single point in our DFT code, 4 runs (166 atoms): 875 to 1,582 s each on 16 vCPUs (AMD EPYC, Intel Xeon)."]}